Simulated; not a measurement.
{"formula": "Tb2Co2I", "space_group": "P6_3/mmc", "property": "Raman spectrum", "method": {"name": "harmonic modes at Γ, from force constants by displacements in r²SCAN", "program": "Our DFT code, with our own scripts for the modes and their symmetries", "known_error": "In our tests on 8 metals, half of 23 measured Raman lines were met within 2.1%, but three were 13 to 15% off."}, "notes": ["Only a few kinds of bond are examined in naming a mode's motion, so it may also stretch others.", "The lines' areas aren't calculated.", "Scattering by magnons is left out.", "The k-points can move a metal's low modes far: in our tests a denser mesh raised one by half in one metal, and made a large imaginary one real in another.", "Our tests of these vibrations against measurement had no crystal with a partly filled 4f shell in the core.", "The values leave out spin–orbit coupling.", "The remaining notes are on the crystal's structure and ground state.", "Tb is calculated as trivalent, with its 4f electrons held in the core, so their moment and levels are left out. Its PAW file is pslibrary's, regenerated with an added f projector that was set by agreement with VASP.", "The ground state's values with spin–orbit coupling are our DFT code's without it, plus the changes that VASP finds in r²SCAN, since our DFT code can't add it with our PAW files that hold 4f electrons in the core.", "r²SCAN can give a metal moments that are too large, or that the real one lacks, and can choose the wrong order."], "caution": "Some of these results are doubtful; see the notes after them.", "structure": {"cell": {"a": 3.988, "c": 16.987}, "sites": [["Tb", "4e", 0, 0, 0.105], ["Co", "4f", "1/3", "2/3", 0.5041], ["I", "2c", "1/3", "2/3", 0.25]], "relaxed_in": "r²SCAN", "starting_structure": "a calculated one from the Materials Project"}, "values": {"lines_allowed_by_symmetry": 7, "strongest_line_cm-1": null, "strongest_line_percent_of_area": null, "strongest_line_efficiency_1e-9_per_cm_per_sr": null, "total_efficiency_1e-9_per_cm_per_sr": null, "lines": [{"frequency_cm-1": 40, "symmetry": "E2g", "kinetic_energy_and_motion": "I 58%, Tb 42%"}, {"frequency_cm-1": 56, "symmetry": "E1g", "kinetic_energy_and_motion": "Tb 100%"}, {"frequency_cm-1": 67, "symmetry": "E2g", "kinetic_energy_and_motion": "Tb 58%, I 42%; stretches Tb–I"}, {"frequency_cm-1": 124, "symmetry": "A1g", "kinetic_energy_and_motion": "Co 66%, Tb 34%"}, {"frequency_cm-1": 139, "symmetry": "A1g", "kinetic_energy_and_motion": "Tb 66%, Co 34%"}, {"frequency_cm-1": 262, "symmetry": "E1g", "kinetic_energy_and_motion": "Co 100%"}, {"frequency_cm-1": 262, "symmetry": "E2g", "kinetic_energy_and_motion": "Co 100%"}], "optical_modes_by_where_symmetry_allows_them": {"Raman": "2A1g + 2E1g + 3E2g", "infrared": "2A2u + 2E1u", "neither Raman nor infrared": "3B1g + 2B2u + 2E2u"}}, "ground_state": {"method": "r²SCAN", "program": "our DFT code", "energy_above_hull_meV_per_atom": 0, "magnetic_order_without_4f_moments": "ferromagnetic", "kind_of_order_is_decided_in_this_method": false}, "notes_on_the_results": {"notes": ["In r²SCAN the crystal has no gap, so any laser would be in resonance.", "A separate calculation of its harmonic spectrum, by frozen waves, found no imaginary mode at its own wavevectors.", "The remaining notes are on the crystal's structure and ground state.", "The magnetic order is undecided, since the lowest states are too close to rank with confidence."]}, "run_times": {"this_property": ["Our DFT code, r²SCAN finite-difference Γ-point phonons with their ground state (10 atoms, 441 k-points, spin-polarised): 11 min on 16 vCPUs (Intel Xeon)."]}}